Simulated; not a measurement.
{"formula": "Na3Cr2PaS6", "space_group": "C2/m", "property": "band gap", "method": {"name": "HSE06, without phonons or spin–orbit coupling", "program": "dft", "known_error": "We have no test on such magnets, and in our tests on four magnetic dioxides of actinides HSE06 missed the measured gap by 0.3 eV on average."}, "notes": ["The least direct gap is taken within one spin.", "HSE06's band edges were sought on its k-mesh, at points where the ground state's bands lie at or near their edges, and where its own levels pointed to a narrower gap. So a place that symmetry doesn't fix is usually taken from those bands, and is only rough.", "HSE06 can open a false gap in a magnetic chalcogenide, pnictide or intermetallic compound of V, Cr, Fe, Co or Ni that is really a metal, or make a real gap far too wide: in one of our tests three times the measured one.", "HSE06 with spin–orbit coupling isn't set up here for magnets.", "Spin–orbit coupling, which is left out, splits a partly filled f shell, and may change this gap markedly.", "Coordinates of k are in the reciprocal axes of the conventional cell.", "The remaining notes are on the crystal's structure and ground state.", "Few compounds of Pa have been made, so a missing competing phase is likelier than usual.", "A partly filled 5f shell has several states in r²SCAN, and a calculation can end in one that is up to 0.1 eV per atom above the lowest, with another gap and another ranking of the magnetic orders.", "r²SCAN puts the filled 5f levels of protactinium too high and the empty ones too low, which can close a gap, and then makes its magnetic order unreliable.", "Without a U, r²SCAN can turn an insulating sulfide or selenide with moments into a metal, as r²SCAN did GaV₄S₈ in our tests, though most such metals had no gap in HSE06 either.", "r²SCAN can give a metal moments that are too large, or that the real one lacks, and can choose the wrong order.", "r²SCAN puts the magnetic metals Cr, Fe and Co too low in energy beside many of their compounds, so this crystal's energy above the hull may be too high."], "caution": "The crystal's structure or ground state is in some doubt; see the notes after the results.", "values": {"band_gap_eV": 0.82, "gap_type": "indirect", "valence_top_at": "zone-boundary point k = (0, 1, 0)", "conduction_bottom_at": "near k = (0, 0.5, 0)", "least_direct_gap_eV": 0.87, "least_direct_gap_at": "zone-boundary point k = (0, 1, 0)", "band_gap_with_spin_orbit_eV": null}, "structure": {"cell": {"a": 6.481, "b": 11.228, "c": 6.962, "beta": 108.11}, "sites": [["Na", "2a", 0, 0, 0], ["Na", "4g", 0, 0.3346, 0], ["Cr", "4h", 0, 0.1668, 0.5], ["Pa", "2d", 0, 0.5, 0.5], ["S", "4i", 0.2236, 0, 0.716], ["S", "8j", 0.2463, 0.3258, 0.7157]], "relaxed_in": "r²SCAN", "starting_structure": "a calculated one from the Alexandria database"}, "ground_state": {"method": "r²SCAN", "program": "dft", "energy_above_hull_meV_per_atom": 28, "band_gap_eV": 0.0, "band_gap_with_spin_orbit_eV": 0.0, "magnetic_order": "ferromagnetic", "kind_of_order_is_decided_in_this_method": false}, "notes_on_the_results": {"notes": ["At their nearest, the two edges' k-points lie 0.28 Å⁻¹ apart.", "Both edges belong to the majority spin.", "The structure was relaxed as a metal's, since r²SCAN leaves it no gap.", "The remaining notes are on the crystal's structure and ground state.", "The ground state's moments on protactinium are the spins alone, without the orbital moments that spin–orbit coupling brings. The real moments on protactinium, and their order, may be quite different, or they may vanish.", "The magnetic order is undecided, since the lowest states are too close to rank with confidence."]}, "run_times": {"this_property": ["HSE06 single point with band energies, 4 runs (12 atoms, 80 k-points, spin-polarised): from 9.9 min (bands at 1 k-point) to 82 min (bands at 14 k-points) on 16 vCPUs, summing to 1.9 h.", "PBEsol+U single point, 2 runs (12 atoms, 18 k-points, spin-polarised): 21 s to 1.8 min each on 4 vCPUs (Intel Xeon).", "PBEsol+U search for the lowest filling of the orbitals (12 atoms, 18 k-points, spin-polarised, light settings): 5.9 min on 4 vCPUs (Intel Xeon).", "Together these used 31 vCPU-hours."]}}